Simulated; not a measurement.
{"formula": "KCdIrCl6", "space_group": "P312", "property": "electric field gradients and quadrupole couplings", "method": {"name": "r²SCAN+rVV10", "program": "dft", "known_error": "These runs use's own PAW data, which differ from the ground state's."}, "notes": ["The gradients are for atoms at rest. Vzz is the tensor's principal value of largest size. A coupling is the size of eQVzz/h, for the isotope's tabulated quadrupole moment Q (Stone, IAEA, INDC(NDS)-0833, 2021).", "Spin–orbit coupling is left out, which can move the gradients at and beside Ir. In our tests it moved some heavy elements' by next to nothing, and Bi's in Bi₂Se₃ by over half.", "The remaining notes are on the crystal's structure and ground state.", "In our tests on compounds of Rh, Ir, Pd, Pt or Au with oxygen or a halogen, the gap in r²SCAN+rVV10 was typically 30 to 50% narrower than HSE06's, which may itself be too wide.", "With spin–orbit coupling a gap in r²SCAN+rVV10 is usually too narrow, so it needn't be nearer the real one than the gap without."], "values": {"sites": {"K": {"Vzz_1e21_V_per_m2": -1.14, "asymmetry": 0.0, "isotope": "39K", "quadrupole_coupling_size_MHz": 1.67, "highest_NQR_line_MHz": 0.833}, "Cd": {"Vzz_1e21_V_per_m2": 3.63, "asymmetry": 0.0}, "Ir": {"Vzz_1e21_V_per_m2": 0.74, "asymmetry": 0.0, "Vzz_axis": "along c", "isotope": "191Ir", "quadrupole_coupling_size_MHz": 14.7, "highest_NQR_line_MHz": 7.34}, "Cl": {"Vzz_1e21_V_per_m2": 17.5, "asymmetry": 0.68, "isotope": "35Cl", "quadrupole_coupling_size_MHz": 34.5, "highest_NQR_line_MHz": 18.5}}}, "structure": {"cell": {"a": 6.499, "c": 6.654}, "sites": [["K", "1a", 0, 0, 0], ["Cd", "1d", "1/3", "2/3", 0.5], ["Ir", "1f", "2/3", "1/3", 0.5], ["Cl", "6l", 0.3794, 0.0325, 0.7057]], "relaxed_in": "r²SCAN+rVV10", "starting_structure": "a calculated one from the Alexandria database"}, "ground_state": {"method": "r²SCAN+rVV10", "program": "dft", "energy_above_hull_meV_per_atom": 29, "magnetic_order": "none"}, "notes_on_the_results": {"notes": ["By Löwdin's projections in the DFT code, Ir's d orbitals hold 7.64 electrons, and dxy + dx²−y² − (dxz + dyz)/2 − dz² is +0.02, with z along the axis of Vzz. These counts move charge from anions to cations, so they compare only between sites with like neighbours, and to about 0.03 electron. A positive imbalance makes Vzz more positive, but uneven p orbitals, which aren't counted, often outweigh it.", "The gradient at Ir is less sure than the known error says."]}, "run_times": {"this_property": ["r²SCAN+rVV10 single point with electric field gradients (9 atoms, 192 k-points): 34 s on 4 vCPUs (Intel Xeon).", "r²SCAN+rVV10 single point (9 atoms, 192 k-points): 31 s on 4 vCPUs (Intel Xeon).", "Together these used 4.3 vCPU-minutes."]}}